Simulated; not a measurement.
{"formula": "La4PN2Te2", "space_group": "C2/m", "property": "relaxed structure and formation energy", "method": {"name": "r²SCAN+rVV10", "program": "dft"}, "notes": ["A learned potential took the relaxation's first steps, and DFT finished it. No distortion of lower symmetry was looked for, except any that an order of spins or orbitals brings, so the crystal may be unstable against one.", "The values with spin–orbit coupling rest on a further run, with no atom moved and the spins started along c. All the others leave it out.", "The hull is built from a list of measured and predicted phases of these elements, in the same method. Most of those were relaxed by a learned potential and then loosely by DFT, which in a few left the potential's cell as it was.", "A label such as La1 counts that element's sites, in the structure's order.", "Our list of phases has no other structure of this formula, so none was compared.", "Its gap is called direct or indirect in the zone of the magnetic cell, which is twice as large as the crystal's primitive cell and folds its bands.", "Where the moments lie on non-metals, the gap in r²SCAN+rVV10 can be far narrower than a hybrid functional's.", "r²SCAN+rVV10 can choose the wrong magnetic order, or give one to a crystal that really has none."], "values": {"formation_energy_eV_per_atom": -1.736, "energy_above_hull_meV_per_atom": 111, "cohesive_energy_eV_per_atom": 5.63, "band_gap_eV": 0.44, "gap_is_direct": false, "least_direct_gap_eV": 0.46, "density_g_per_cm3": 5.98, "volume_Å3_per_atom": 26.86, "magnetic_order": "antiferromagnetic", "kind_of_order_is_decided_in_this_method": true, "net_moment_μB_per_formula_unit": 0.0, "formation_energy_with_spin_orbit_eV_per_atom": -1.735, "band_gap_with_spin_orbit_eV": 0.37, "dimensions_of_bonding": 3, "is_polar": false, "nearest_neighbours_Å": {"La–N": 2.22, "La–P": 2.96, "La–Te": 3.46}, "neighbours": {"La1": "3 N (1 at 2.40 and 2 at 2.45 Å), 1 P at 3.24 Å and 3 Te (1 at 3.49 and 2 at 3.52 Å)", "La2": "1 N at 2.22 Å, 2 P at 2.96 Å, 4 Te (2 at 3.46 and 2 at 3.51 Å) and 4 La (1 at 3.76, 1 at 3.85 and 2 at 3.88 Å)", "P": "6 La (4 at 2.96 and 2 at 3.24 Å)", "N": "4 La (1 at 2.22, 1 at 2.40 and 2 at 2.45 Å)", "Te": "7 La at 3.46 to 3.52 Å"}, "shortest_distances_of_other_pairs_Å": {"La–La": 3.7}, "lowest_mixture_of_other_formulas": [{"formula": "La4N2Te3", "space_group": "Pnma", "share_of_atoms": 0.667, "formation_energy_eV_per_atom": -1.927, "structure_is_from": "the Materials Project"}, {"formula": "LaP", "space_group": "Fm-3m", "share_of_atoms": 0.198, "formation_energy_eV_per_atom": -1.819, "structure_is_from": "the Materials Project"}, {"formula": "La3PN5", "space_group": "I4/mcm", "share_of_atoms": 0.111, "formation_energy_eV_per_atom": -1.47, "structure_is_from": "OQMD"}, {"formula": "LaN", "space_group": "I4mm", "share_of_atoms": 0.025, "formation_energy_eV_per_atom": -1.593, "structure_is_from": "our own calculations"}], "energy_above_that_mixture_meV_per_atom": 111}, "structure": {"cell": {"a": 16.294, "b": 4.23, "c": 7.539, "beta": 111.5}, "sites": [["La", "4i", 0.2135, 0, 0.1588], ["La", "4i", 0.4604, 0, 0.2325], ["P", "2a", 0, 0, 0], ["N", "4i", 0.3238, 0, 0.0177], ["Te", "4i", 0.1278, 0, 0.5212]], "relaxed_in": "r²SCAN+rVV10", "before_relaxation": {"source": "a calculated one from the Alexandria database", "space_group": "C2/m", "cell": {"a": 16.317, "b": 4.247, "c": 7.589, "beta": 111.41}, "sites": [["La", "4i", 0.213, 0, 0.1571], ["La", "4i", 0.4608, 0, 0.2307], ["P", "2a", 0, 0, 0], ["N", "4i", 0.3234, 0, 0.0178], ["Te", "4i", 0.1272, 0, 0.5222]]}}, "notes_on_the_results": {"notes": ["Through its 1 P, 3 N and 3 Te, La1 shares a face with 1 La, edges with 11 La, and corners with 7 La. Through its 2 P, 1 N and 4 Te, La2 shares faces with 4 La, edges with 8 La, and corners with 8 La.", "The formation energy is relative to double hcp La, black P (measured enthalpies usually start from red P or else from white P, which lies higher), N₂ molecules and trigonal Te.", "The LaN in the mixture lies 10 meV per atom below a measured form, which is in space group Fm-3m (COD 1537959).", "Spin–orbit coupling changes the gap by at most a third, and on average narrows the direct gaps by under a third of the least one, so the bands are taken not to be inverted by it."], "on_the_method": {"known_error": "On compounds with a large volume per atom in our tests, it missed measured formation enthalpies by 0.06 eV per atom and volumes by 1.7% on average. Its competing phases and elements may have used any of our builds. Put on one zero, their energies agreed within 0.13 meV per atom in nine of ten, but about one magnetic run in fifty ended in another state."}}, "run_times": {"relaxation_and_ground_state": ["The learned potential PET-MAD, first guess at the structure, which DFT may not use (9 atoms): 11 s on 4 vCPUs (AMD EPYC).", "r²SCAN+rVV10 single point, 2 runs (9 atoms): 8 s (160 k-points, light settings) and 16 s (48 k-points, spin-polarised) on 4 vCPUs (AMD EPYC).", "r²SCAN+rVV10 single point, 10 runs (spin-polarised): from 9 s (9 atoms, 160 k-points, light settings) to 40 s (18 atoms, 216 k-points) on 16 vCPUs (AMD EPYC), summing to 2.8 min.", "r²SCAN+rVV10 relaxation (9 atoms, 160 k-points, spin-polarised, 6 steps): 19 s on 16 vCPUs (AMD EPYC).", "r²SCAN+rVV10 single point with band energies, 5 runs (18 atoms, spin-polarised): from 18 s (30 k-points, bands at 15 k-points) to 70 s (216 k-points, bands at 98 k-points) on 16 vCPUs (AMD EPYC), summing to 3.2 min.", "r²SCAN+rVV10+SOC single point with band energies, 2 runs (18 atoms, 30 k-points): 47 s (with a search for the band edges over many further k-points) and 49 s (bands at 15 k-points) on 16 vCPUs (AMD EPYC).", "Together these used 2.1 vCPU-hours."]}}